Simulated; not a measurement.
{"material": "amorphous Nd₀.₇Al₀.₃O₁.₅ on GaN", "family": "amorphous insulators on GaN and silicon carbide", "design": {"channel": "GaN", "host": "Nd", "guest": "Al", "share": 0.3, "nitrogen": 0}, "what": "one periodic stack of amorphous Nd₀.₇Al₀.₃O₁.₅ and GaN(0001), with two interfaces", "formula": "Al12Ga120Nd28H18N120O69", "method": "Quenched from the melt with the learned potential PET-MAD, and partly relaxed in r²SCAN (our DFT code) with the channel's inner planes held. The barriers use this stack's line-up, HSE06 edges for the channel, and dielectric-dependent PBE0 edges for the vibrating glass. The channel is two mirrored halves, whose backs are capped with hydrogen and face each other across a gap.", "check_against_measurements": {"summary": "Barriers for holes were compared with 18 photoemission values from three groups, mostly of simple oxides on GaN. A change of insulator within one group's values was 0.63 eV off, against 1.03 eV for predicting no change, but among the metal oxides alone it was hardly better than predicting no change. Barriers for electrons failed the same check (1.6 eV off, no better than no change), and oxynitrides, the interface's own dipole and the other properties are unchecked.", "properties": {"barrier for holes": {"bar": "missed, with an error in a change of 0.63 eV, where 0.5 was allowed and predicting no change gives 1.03", "least_change_taken_as_resolved": "0.65 eV"}}, "failed": {"barrier for electrons": "an error in a change of 1.63 eV, against a bar of 0.50 and 1.60 for predicting no change"}}, "known_limit": "Against 12 measured cases on GaN and SiC, ten of this method's conduction edges were within about 0.8 eV, as often high as low. MgO's was about 3 eV too low, and that of an oxide of Al and Ti 1.5 eV too high. So a change in the barrier for electrons between insulators was no better than predicting none. Where our DFT code holds a lanthanide's 4f shell in the core, it uses pslibrary's PAW files with an added f projector. That projector was set by agreement with VASP, so a repeat in VASP isn't wholly independent.", "caveats": ["The learned potential treated Nd as La. DFT has Nd with its 4f shell in the core, so the edges leave out any 4f levels.", "By our own rule, a cell is partly crystallised if its cations' strongest Bragg peak is over half a perfect crystal's. Glassy ones have 0.15 to 0.4 of it, and some lie between.", "The hybrid's gaps of these glasses can miss those of real films by about 2 eV either way. Silica's is 9.9 eV against a measured 8.9 (Afanas'ev and Stesmans, 2000), and MgO's barriers on GaN are 2.3 eV for holes and 0.1 for electrons, against a measured 1.2 and 2.8 (Supardan and colleagues, 2019)."], "quench_ps": 13.8, "partly_crystallised": false, "strongest_bragg_peak_of_the_cations": 0.286, "barriers_ev": {"electrons": 1.484, "holes": 1.083}, "r2scan_gap_at_one_k_point_ev": 2.355, "largest_force_left_ev_angstrom": 0.12, "structure_from_learned_potential": {"lattice_angstrom": [[9.567, 5.524, 0.0], [-9.567, 5.524, 0.0], [0.0, 0.0, 46.664]], "sites_fractional": [["Ga", 0.9953, 0.4915, 0.6014], ["Ga", 0.1689, 0.8422, 0.6026], ["Ga", 0.0018, 0.0022, 0.6035], ["Ga", 0.1776, 0.3397, 0.6012], ["Ga", 0.3309, 0.6716, 0.6011], ["Ga", 0.3376, 0.1702, 0.5929], ["Ga", 0.5069, 0.5002, 0.6018], ["Ga", 0.6683, 0.8313, 0.6034], ["Ga", 0.5046, 0.0016, 0.5927], ["Ga", 0.6604, 0.323, 0.6022], ["Ga", 0.8362, 0.661, 0.6028], ["Ga", 0.8345, 0.1625, 0.6016], ["N", 0.1611, 0.6687, 0.5884], ["N", 0.337, 0.0018, 0.5863], ["N", 0.1683, 0.1665, 0.5874], ["N", 0.3416, 0.5081, 0.5877], ["N", 0.503, 0.8337, 0.5871], ["N", 0.5026, 0.335, 0.5858], ["N", 0.672, 0.6677, 0.5883], ["N", 0.8344, 0.9967, 0.5882], ["N", 0.6719, 0.1662, 0.586], ["N", 0.8278, 0.4908, 0.5881], ["N", 0.0003, 0.835, 0.5885], ["N", 0.0037, 0.3287, 0.5877], ["Ga", 0.1653, 0.6666, 0.5462], ["Ga", 0.3317, 0.9982, 0.5435], ["Ga", 0.164, 0.1663, 0.5449], ["Ga", 0.3348, 0.501, 0.5459], ["Ga", 0.5009, 0.8309, 0.5448], ["Ga", 0.5026, 0.3361, 0.5442], ["Ga", 0.6681, 0.6673, 0.5464], ["Ga", 0.8332, 0.9991, 0.5463], ["Ga", 0.6698, 0.1691, 0.5443], ["Ga", 0.833, 0.4995, 0.5462], ["Ga", 0.9992, 0.8333, 0.5465], ["Ga", 0.0004, 0.3329, 0.5459], ["N", 0.0, 0.5, 0.5319], ["N", 0.1667, 0.8333, 0.5319], ["N", 0.0, 0.0, 0.5319], ["N", 0.1667, 0.3333, 0.5319], ["N", 0.3333, 0.6667, 0.5319], ["N", 0.3333, 0.1667, 0.5319], ["N", 0.5, 0.5, 0.5319], ["N", 0.6667, 0.8333, 0.5319], ["N", 0.5, 0.0, 0.5319], ["N", 0.6667, 0.3333, 0.5319], ["N", 0.8333, 0.6667, 0.5319], ["N", 0.8333, 0.1667, 0.5319], ["Ga", 0.0, 0.5, 0.49], ["Ga", 0.1667, 0.8333, 0.49], ["Ga", 0.0, 0.0, 0.49], ["Ga", 0.1667, 0.3333, 0.49], ["Ga", 0.3333, 0.6667, 0.49], ["Ga", 0.3333, 0.1667, 0.49], ["Ga", 0.5, 0.5, 0.49], ["Ga", 0.6667, 0.8333, 0.49], ["Ga", 0.5, 0.0, 0.49], ["Ga", 0.6667, 0.3333, 0.49], ["Ga", 0.8333, 0.6667, 0.49], ["Ga", 0.8333, 0.1667, 0.49], ["N", 0.1667, 0.6667, 0.4762], ["N", 0.3333, 1.0, 0.4762], ["N", 0.1667, 0.1667, 0.4762], ["N", 0.3333, 0.5, 0.4762], ["N", 0.5, 0.8333, 0.4762], ["N", 0.5, 0.3333, 0.4762], ["N", 0.6667, 0.6667, 0.4762], ["N", 0.8333, 1.0, 0.4762], ["N", 0.6667, 0.1667, 0.4762], ["N", 0.8333, 0.5, 0.4762], ["N", 0.0, 0.8333, 0.4762], ["N", 1.0, 0.3333, 0.4762], ["Ga", 0.1667, 0.6667, 0.4343], ["Ga", 0.3333, 1.0, 0.4343], ["Ga", 0.1667, 0.1667, 0.4343], ["Ga", 0.3333, 0.5, 0.4343], ["Ga", 0.5, 0.8333, 0.4343], ["Ga", 0.5, 0.3333, 0.4343], ["Ga", 0.6667, 0.6667, 0.4343], ["Ga", 0.8333, 1.0, 0.4343], ["Ga", 0.6667, 0.1667, 0.4343], ["Ga", 0.8333, 0.5, 0.4343], ["Ga", 0.0, 0.8333, 0.4343], ["Ga", 1.0, 0.3333, 0.4343], ["N", 0.0, 0.5, 0.4206], ["N", 0.1667, 0.8333, 0.4206], ["N", 0.0, 0.0, 0.4206], ["N", 0.1667, 0.3333, 0.4206], ["N", 0.3333, 0.6667, 0.4206], ["N", 0.3333, 0.1667, 0.4206], ["N", 0.5, 0.5, 0.4206], ["N", 0.6667, 0.8333, 0.4206], ["N", 0.5, 0.0, 0.4206], ["N", 0.6667, 0.3333, 0.4206], ["N", 0.8333, 0.6667, 0.4206], ["N", 0.8333, 0.1667, 0.4206], ["Ga", 0.0, 0.5, 0.3786], ["Ga", 0.1667, 0.8333, 0.3786], ["Ga", 0.0, 0.0, 0.3786], ["Ga", 0.1667, 0.3333, 0.3786], ["Ga", 0.3333, 0.6667, 0.3786], ["Ga", 0.3333, 0.1667, 0.3786], ["Ga", 0.5, 0.5, 0.3786], ["Ga", 0.6667, 0.8333, 0.3786], ["Ga", 0.5, 0.0, 0.3786], ["Ga", 0.6667, 0.3333, 0.3786], ["Ga", 0.8333, 0.6667, 0.3786], ["Ga", 0.8333, 0.1667, 0.3786], ["N", 0.1667, 0.6667, 0.3649], ["N", 0.3333, 1.0, 0.3649], ["N", 0.1667, 0.1667, 0.3649], ["N", 0.3333, 0.5, 0.3649], ["N", 0.5, 0.8333, 0.3649], ["N", 0.5, 0.3333, 0.3649], ["N", 0.6667, 0.6667, 0.3649], ["N", 0.8333, 1.0, 0.3649], ["N", 0.6667, 0.1667, 0.3649], ["N", 0.8333, 0.5, 0.3649], ["N", 0.0, 0.8333, 0.3649], ["N", 1.0, 0.3333, 0.3649], ["H", 0.3333, 1.0, 0.3431], ["H", 0.1667, 0.1667, 0.3431], ["H", 0.3333, 0.5, 0.3431], ["H", 0.5, 0.8333, 0.3431], ["H", 0.6667, 0.6667, 0.3431], ["H", 0.6667, 0.1667, 0.3431], ["H", 0.8333, 0.5, 0.3431], ["H", 0.0, 0.8333, 0.3431], ["H", 1.0, 0.3333, 0.3431], ["Ga", 0.0049, 0.4984, 0.0003], ["Ga", 0.1652, 0.8283, 0.0011], ["Ga", 0.9982, 0.9953, 0.0071], ["Ga", 0.1651, 0.33, 0.9998], ["Ga", 0.3365, 0.6663, 0.0006], ["Ga", 0.334, 0.1616, 0.9995], ["Ga", 0.5032, 0.4967, 0.0019], ["Ga", 0.6713, 0.8277, 0.0], ["Ga", 0.4983, 0.9962, 0.0013], ["Ga", 0.6624, 0.3258, 0.9995], ["Ga", 0.8303, 0.6529, 0.9979], ["Ga", 0.8331, 0.1671, 0.9963], ["N", 0.1697, 0.6653, 0.0144], ["N", 0.3315, 0.9963, 0.0147], ["N", 0.1671, 0.163, 0.0132], ["N", 0.3332, 0.4966, 0.0141], ["N", 0.5049, 0.8313, 0.0136], ["N", 0.4974, 0.3272, 0.0142], ["N", 0.6705, 0.6624, 0.0141], ["N", 0.8341, 0.0018, 0.0134], ["N", 0.667, 0.1618, 0.0133], ["N", 0.8331, 0.4912, 0.0136], ["N", 0.9953, 0.8258, 0.0132], ["N", 0.9988, 0.3276, 0.0131], ["Ga", 0.1671, 0.666, 0.056], ["Ga", 0.3335, 0.9999, 0.056], ["Ga", 0.1688, 0.1682, 0.0562], ["Ga", 0.3334, 0.4999, 0.0557], ["Ga", 0.5005, 0.833, 0.0556], ["Ga", 0.5002, 0.3325, 0.0558], ["Ga", 0.6677, 0.6663, 0.0557], ["Ga", 0.8316, 0.0011, 0.056], ["Ga", 0.6674, 0.1666, 0.0552], ["Ga", 0.8331, 0.4986, 0.0553], ["Ga", 0.999, 0.8302, 0.0562], ["Ga", 0.9992, 0.3322, 0.0551], ["N", 0.0, 0.5, 0.0694], ["N", 0.1667, 0.8333, 0.0694], ["N", 0.0, 0.0, 0.0694], ["N", 0.1667, 0.3333, 0.0694], ["N", 0.3333, 0.6667, 0.0694], ["N", 0.3333, 0.1667, 0.0694], ["N", 0.5, 0.5, 0.0694], ["N", 0.6667, 0.8333, 0.0694], ["N", 0.5, 0.0, 0.0694], ["N", 0.6667, 0.3333, 0.0694], ["N", 0.8333, 0.6667, 0.0694], ["N", 0.8333, 0.1667, 0.0694], ["Ga", 0.0, 0.5, 0.1113], ["Ga", 0.1667, 0.8333, 0.1113], ["Ga", 0.0, 0.0, 0.1113], ["Ga", 0.1667, 0.3333, 0.1113], ["Ga", 0.3333, 0.6667, 0.1113], ["Ga", 0.3333, 0.1667, 0.1113], ["Ga", 0.5, 0.5, 0.1113], ["Ga", 0.6667, 0.8333, 0.1113], ["Ga", 0.5, 0.0, 0.1113], ["Ga", 0.6667, 0.3333, 0.1113], ["Ga", 0.8333, 0.6667, 0.1113], ["Ga", 0.8333, 0.1667, 0.1113], ["N", 0.1667, 0.6667, 0.125], ["N", 0.3333, 1.0, 0.125], ["N", 0.1667, 0.1667, 0.125], ["N", 0.3333, 0.5, 0.125], ["N", 0.5, 0.8333, 0.125], ["N", 0.5, 0.3333, 0.125], ["N", 0.6667, 0.6667, 0.125], ["N", 0.8333, 1.0, 0.125], ["N", 0.6667, 0.1667, 0.125], ["N", 0.8333, 0.5, 0.125], ["N", 0.0, 0.8333, 0.125], ["N", 1.0, 0.3333, 0.125], ["Ga", 0.1667, 0.6667, 0.167], ["Ga", 0.3333, 1.0, 0.167], ["Ga", 0.1667, 0.1667, 0.167], ["Ga", 0.3333, 0.5, 0.167], ["Ga", 0.5, 0.8333, 0.167], ["Ga", 0.5, 0.3333, 0.167], ["Ga", 0.6667, 0.6667, 0.167], ["Ga", 0.8333, 1.0, 0.167], ["Ga", 0.6667, 0.1667, 0.167], ["Ga", 0.8333, 0.5, 0.167], ["Ga", 0.0, 0.8333, 0.167], ["Ga", 1.0, 0.3333, 0.167], ["N", 0.0, 0.5, 0.1807], ["N", 0.1667, 0.8333, 0.1807], ["N", 0.0, 0.0, 0.1807], ["N", 0.1667, 0.3333, 0.1807], ["N", 0.3333, 0.6667, 0.1807], ["N", 0.3333, 0.1667, 0.1807], ["N", 0.5, 0.5, 0.1807], ["N", 0.6667, 0.8333, 0.1807], ["N", 0.5, 0.0, 0.1807], ["N", 0.6667, 0.3333, 0.1807], ["N", 0.8333, 0.6667, 0.1807], ["N", 0.8333, 0.1667, 0.1807], ["Ga", 0.0, 0.5, 0.2226], ["Ga", 0.1667, 0.8333, 0.2226], ["Ga", 0.0, 0.0, 0.2226], ["Ga", 0.1667, 0.3333, 0.2226], ["Ga", 0.3333, 0.6667, 0.2226], ["Ga", 0.3333, 0.1667, 0.2226], ["Ga", 0.5, 0.5, 0.2226], ["Ga", 0.6667, 0.8333, 0.2226], ["Ga", 0.5, 0.0, 0.2226], ["Ga", 0.6667, 0.3333, 0.2226], ["Ga", 0.8333, 0.6667, 0.2226], ["Ga", 0.8333, 0.1667, 0.2226], ["N", 0.1667, 0.6667, 0.2363], ["N", 0.3333, 1.0, 0.2363], ["N", 0.1667, 0.1667, 0.2363], ["N", 0.3333, 0.5, 0.2363], ["N", 0.5, 0.8333, 0.2363], ["N", 0.5, 0.3333, 0.2363], ["N", 0.6667, 0.6667, 0.2363], ["N", 0.8333, 1.0, 0.2363], ["N", 0.6667, 0.1667, 0.2363], ["N", 0.8333, 0.5, 0.2363], ["N", 0.0, 0.8333, 0.2363], ["N", 1.0, 0.3333, 0.2363], ["H", 0.3333, 1.0, 0.2582], ["H", 0.1667, 0.1667, 0.2582], ["H", 0.3333, 0.5, 0.2582], ["H", 0.5, 0.8333, 0.2582], ["H", 0.6667, 0.6667, 0.2582], ["H", 0.6667, 0.1667, 0.2582], ["H", 0.8333, 0.5, 0.2582], ["H", 0.0, 0.8333, 0.2582], ["H", 1.0, 0.3333, 0.2582], ["Nd", 0.6399, 0.7703, 0.7304], ["O", 0.6029, 0.053, 0.8917], ["O", 0.8122, 0.1457, 0.6406], ["Nd", 0.6309, 0.0124, 0.6709], ["O", 0.2536, 0.9952, 0.8444], ["O", 0.8647, 0.7744, 0.875], ["O", 0.0392, 0.9448, 0.703], ["O", 0.8292, 0.6218, 0.9595], ["O", 0.6653, 0.2635, 0.7748], ["O", 0.1927, 0.5435, 0.7933], ["Nd", 0.8646, 0.5779, 0.8622], ["Nd", 0.2183, 0.0835, 0.6722], ["O", 0.4283, 0.2808, 0.7008], ["O", 0.0112, 0.3435, 0.7303], ["Nd", 0.3743, 0.3035, 0.853], ["O", 0.1475, 0.2707, 0.8617], ["Al", 0.1106, 0.6501, 0.7992], ["Al", 0.1722, 0.4865, 0.7214], ["O", 0.9919, 0.4664, 0.6403], ["O", 0.5051, 0.8209, 0.8337], ["O", 0.293, 0.912, 0.7111], ["O", 0.5963, 0.2542, 0.6381], ["Al", 0.3235, 0.5898, 0.7671], ["O", 0.6896, 0.4157, 0.8967], ["Nd", 0.4198, 0.5893, 0.665], ["Nd", 0.1141, 0.9377, 0.8891], ["O", 0.2474, 0.6576, 0.7399], ["O", 0.3022, 0.9264, 0.9121], ["O", 0.959, 0.58, 0.7765], ["Nd", 0.8031, 0.7558, 0.9276], ["O", 0.784, 0.9744, 0.7016], ["O", 0.2257, 0.8238, 0.7906], ["Nd", 0.1711, 0.4841, 0.848], ["O", 0.3093, 0.6728, 0.8849], ["O", 0.1754, 0.2532, 0.6995], ["Nd", 0.603, 0.936, 0.7926], ["O", 0.0699, 0.6238, 0.8359], ["O", 0.9751, 0.3636, 0.8935], ["Nd", 0.1797, 0.6732, 0.928], ["O", 0.3326, 0.7031, 0.6393], ["Al", 0.3236, 0.9833, 0.9484], ["O", 0.2553, 0.279, 0.8084], ["Nd", 0.412, 0.9134, 0.8639], ["O", 0.8836, 0.1198, 0.7738], ["Nd", 0.6836, 0.7821, 0.8512], ["Nd", 0.0015, 0.1232, 0.8211], ["Al", 0.4295, 0.6139, 0.8916], ["O", 0.3759, 0.1173, 0.7919], ["O", 0.3047, 0.4635, 0.7391], ["Nd", 0.8381, 0.3985, 0.9341], ["O", 0.4698, 0.3629, 0.7575], ["O", 0.2912, 0.1894, 0.8976], ["Al", 0.2225, 0.9623, 0.8075], ["O", 0.4927, 0.4925, 0.9623], ["O", 0.8304, 0.7562, 0.7591], ["Nd", 0.6548, 0.4185, 0.6719], ["O", 0.1858, 0.5241, 0.6858], ["O", 0.9595, 0.6429, 0.7019], ["O", 0.2104, 0.3502, 0.6396], ["O", 0.7858, 0.8968, 0.8071], ["O", 0.5954, 0.7504, 0.9018], ["Nd", 0.9917, 0.1045, 0.7317], ["Al", 0.5547, 0.208, 0.8057], ["Nd", 0.0947, 0.2354, 0.913], ["O", 0.638, 0.6328, 0.6955], ["Nd", 0.4852, 0.3264, 0.9285], ["O", 0.4434, 0.538, 0.8593], ["O", 0.5858, 0.0994, 0.8269], ["O", 0.9893, 0.9944, 0.9196], ["O", 0.0063, 0.6768, 0.9021], ["O", 0.4995, 0.695, 0.7729], ["Al", 0.8773, 0.8161, 0.795], ["O", 0.823, 0.1709, 0.9565], ["Al", 0.3439, 0.4986, 0.9519], ["O", 0.9513, 0.3087, 0.8241], ["Al", 0.3761, 0.8218, 0.7237], ["O", 0.0301, 0.5092, 0.9614], ["O", 0.4724, 0.784, 0.6988], ["Nd", 0.4974, 0.1484, 0.7332], ["O", 0.1747, 0.8372, 0.962], ["Nd", 0.7834, 0.2056, 0.8633], ["O", 0.8558, 0.6497, 0.6419], ["O", 0.5113, 0.9403, 0.7465], ["Al", 0.3246, 0.3163, 0.7255], ["Nd", 0.6967, 0.5088, 0.78], ["O", 0.0568, 0.9414, 0.7981], ["O", 0.7983, 0.6654, 0.8171], ["Nd", 0.1115, 0.6759, 0.6639], ["Nd", 0.0218, 0.2952, 0.6656], ["O", 0.6539, 0.8243, 0.6428], ["O", 0.0174, 0.0247, 0.643], ["O", 0.5844, 0.3643, 0.8208], ["O", 0.1904, 0.3414, 0.9606], ["Nd", 0.8439, 0.8185, 0.6692], ["O", 0.7083, 0.8395, 0.9616], ["O", 0.3436, 0.4709, 0.915], ["O", 0.5285, 0.4852, 0.6403], ["O", 0.6386, 0.3089, 0.9604], ["Nd", 0.9138, 0.3386, 0.7751], ["Nd", 0.6382, 0.967, 0.9341], ["O", 0.1981, 0.8969, 0.6407], ["O", 0.4719, 0.9807, 0.9617], ["O", 0.8378, 0.0395, 0.8585], ["O", 0.3305, 0.138, 0.9598], ["Nd", 0.0557, 0.7818, 0.7371], ["Al", 0.3276, 0.2431, 0.7794], ["O", 0.3485, 0.6539, 0.9608], ["O", 0.2213, 0.1669, 0.7493], ["O", 0.6468, 0.2008, 0.6981]]}, "structure_after_r2scan": {"lattice_angstrom": [[9.567, 5.524, 0.0], [-9.567, 5.524, 0.0], [0.0, 0.0, 46.664]], "sites_fractional": [["Ga", 0.9946, 0.4935, 0.6016], ["Ga", 0.1673, 0.8438, 0.604], ["Ga", 0.0012, 0.0035, 0.6051], ["Ga", 0.1771, 0.3426, 0.6013], ["Ga", 0.328, 0.6732, 0.6015], ["Ga", 0.3378, 0.1726, 0.5947], ["Ga", 0.5035, 0.5028, 0.6029], ["Ga", 0.6651, 0.8333, 0.6042], ["Ga", 0.5031, 0.0028, 0.5939], ["Ga", 0.6601, 0.3269, 0.6028], ["Ga", 0.835, 0.664, 0.604], ["Ga", 0.8323, 0.1639, 0.6032], ["N", 0.1593, 0.671, 0.5884], ["N", 0.3352, 0.003, 0.5871], ["N", 0.1677, 0.1679, 0.5881], ["N", 0.3403, 0.5108, 0.5875], ["N", 0.5012, 0.8351, 0.5872], ["N", 0.5016, 0.3383, 0.5863], ["N", 0.6704, 0.6698, 0.589], ["N", 0.8333, 0.9986, 0.5891], ["N", 0.6705, 0.1683, 0.5868], ["N", 0.8273, 0.4945, 0.5885], ["N", 0.9996, 0.8371, 0.5891], ["N", 0.0015, 0.3295, 0.588], ["Ga", 0.165, 0.6671, 0.5465], ["Ga", 0.3315, 0.9985, 0.5442], ["Ga", 0.164, 0.1662, 0.5456], ["Ga", 0.335, 0.5017, 0.5461], ["Ga", 0.5008, 0.8312, 0.5452], ["Ga", 0.5022, 0.3363, 0.5448], ["Ga", 0.668, 0.6675, 0.547], ["Ga", 0.8333, 0.9994, 0.5471], ["Ga", 0.6699, 0.1692, 0.545], ["Ga", 0.8327, 0.5002, 0.5466], ["Ga", 0.999, 0.8336, 0.5471], ["Ga", 1.0, 0.3327, 0.5463], ["N", 0.0, 0.5, 0.5319], ["N", 0.1667, 0.8333, 0.5319], ["N", 0.0, 0.0, 0.5319], ["N", 0.1667, 0.3333, 0.5319], ["N", 0.3333, 0.6667, 0.5319], ["N", 0.3333, 0.1667, 0.5319], ["N", 0.5, 0.5, 0.5319], ["N", 0.6667, 0.8333, 0.5319], ["N", 0.5, 0.0, 0.5319], ["N", 0.6667, 0.3333, 0.5319], ["N", 0.8333, 0.6667, 0.5319], ["N", 0.8333, 0.1667, 0.5319], ["Ga", 0.0, 0.5, 0.49], ["Ga", 0.1667, 0.8333, 0.49], ["Ga", 0.0, 0.0, 0.49], ["Ga", 0.1667, 0.3333, 0.49], ["Ga", 0.3333, 0.6667, 0.49], ["Ga", 0.3333, 0.1667, 0.49], ["Ga", 0.5, 0.5, 0.49], ["Ga", 0.6667, 0.8333, 0.49], ["Ga", 0.5, 0.0, 0.49], ["Ga", 0.6667, 0.3333, 0.49], ["Ga", 0.8333, 0.6667, 0.49], ["Ga", 0.8333, 0.1667, 0.49], ["N", 0.1667, 0.6667, 0.4762], ["N", 0.3333, 1.0, 0.4762], ["N", 0.1667, 0.1667, 0.4762], ["N", 0.3333, 0.5, 0.4762], ["N", 0.5, 0.8333, 0.4762], ["N", 0.5, 0.3333, 0.4762], ["N", 0.6667, 0.6667, 0.4762], ["N", 0.8333, 1.0, 0.4762], ["N", 0.6667, 0.1667, 0.4762], ["N", 0.8333, 0.5, 0.4762], ["N", 0.0, 0.8333, 0.4762], ["N", 1.0, 0.3333, 0.4762], ["Ga", 0.1667, 0.6667, 0.4343], ["Ga", 0.3333, 1.0, 0.4343], ["Ga", 0.1667, 0.1667, 0.4343], ["Ga", 0.3333, 0.5, 0.4343], ["Ga", 0.5, 0.8333, 0.4343], ["Ga", 0.5, 0.3333, 0.4343], ["Ga", 0.6667, 0.6667, 0.4343], ["Ga", 0.8333, 1.0, 0.4343], ["Ga", 0.6667, 0.1667, 0.4343], ["Ga", 0.8333, 0.5, 0.4343], ["Ga", 0.0, 0.8333, 0.4343], ["Ga", 1.0, 0.3333, 0.4343], ["N", 0.0, 0.5, 0.4206], ["N", 0.1667, 0.8333, 0.4206], ["N", 0.0, 0.0, 0.4206], ["N", 0.1667, 0.3333, 0.4206], ["N", 0.3333, 0.6667, 0.4206], ["N", 0.3333, 0.1667, 0.4206], ["N", 0.5, 0.5, 0.4206], ["N", 0.6667, 0.8333, 0.4206], ["N", 0.5, 0.0, 0.4206], ["N", 0.6667, 0.3333, 0.4206], ["N", 0.8333, 0.6667, 0.4206], ["N", 0.8333, 0.1667, 0.4206], ["Ga", 0.0, 0.5, 0.3786], ["Ga", 0.1667, 0.8333, 0.3786], ["Ga", 0.0, 0.0, 0.3786], ["Ga", 0.1667, 0.3333, 0.3786], ["Ga", 0.3333, 0.6667, 0.3786], ["Ga", 0.3333, 0.1667, 0.3786], ["Ga", 0.5, 0.5, 0.3786], ["Ga", 0.6667, 0.8333, 0.3786], ["Ga", 0.5, 0.0, 0.3786], ["Ga", 0.6667, 0.3333, 0.3786], ["Ga", 0.8333, 0.6667, 0.3786], ["Ga", 0.8333, 0.1667, 0.3786], ["N", 0.1667, 0.6667, 0.3649], ["N", 0.3333, 1.0, 0.3649], ["N", 0.1667, 0.1667, 0.3649], ["N", 0.3333, 0.5, 0.3649], ["N", 0.5, 0.8333, 0.3649], ["N", 0.5, 0.3333, 0.3649], ["N", 0.6667, 0.6667, 0.3649], ["N", 0.8333, 1.0, 0.3649], ["N", 0.6667, 0.1667, 0.3649], ["N", 0.8333, 0.5, 0.3649], ["N", 0.0, 0.8333, 0.3649], ["N", 1.0, 0.3333, 0.3649], ["H", 0.3333, 1.0, 0.3431], ["H", 0.1667, 0.1667, 0.3431], ["H", 0.3333, 0.5, 0.3431], ["H", 0.5, 0.8333, 0.3431], ["H", 0.6667, 0.6667, 0.3431], ["H", 0.6667, 0.1667, 0.3431], ["H", 0.8333, 0.5, 0.3431], ["H", 0.0, 0.8333, 0.3431], ["H", 1.0, 0.3333, 0.3431], ["Ga", 0.0032, 0.5009, 0.9989], ["Ga", 0.1652, 0.8305, 0.0013], ["Ga", 0.9975, 0.9973, 0.0062], ["Ga", 0.1633, 0.3313, 0.9992], ["Ga", 0.3335, 0.6679, 0.0], ["Ga", 0.3339, 0.1639, 0.9992], ["Ga", 0.5007, 0.4988, 0.0009], ["Ga", 0.6687, 0.8305, 0.9987], ["Ga", 0.4984, 0.9979, 0.0007], ["Ga", 0.6608, 0.3281, 0.998], ["Ga", 0.8285, 0.6567, 0.9972], ["Ga", 0.8334, 0.1703, 0.9959], ["N", 0.1675, 0.6662, 0.0144], ["N", 0.3324, 0.999, 0.0145], ["N", 0.1668, 0.1651, 0.0129], ["N", 0.3315, 0.4983, 0.0138], ["N", 0.5025, 0.8324, 0.0133], ["N", 0.4971, 0.3303, 0.0137], ["N", 0.6681, 0.6651, 0.0134], ["N", 0.833, 0.0029, 0.013], ["N", 0.6663, 0.1648, 0.0128], ["N", 0.8315, 0.494, 0.0128], ["N", 0.9951, 0.8281, 0.0131], ["N", 0.9986, 0.3312, 0.0128], ["Ga", 0.1667, 0.6658, 0.0557], ["Ga", 0.3338, 0.0003, 0.0558], ["Ga", 0.1686, 0.1685, 0.0558], ["Ga", 0.3332, 0.5001, 0.0553], ["Ga", 0.5002, 0.8331, 0.0552], ["Ga", 0.5004, 0.3331, 0.0553], ["Ga", 0.6673, 0.6666, 0.0551], ["Ga", 0.8313, 0.0011, 0.0555], ["Ga", 0.6672, 0.1672, 0.0547], ["Ga", 0.8329, 0.4987, 0.0546], ["Ga", 0.9987, 0.8305, 0.0558], ["Ga", 0.9992, 0.3329, 0.0547], ["N", 0.0, 0.5, 0.0694], ["N", 0.1667, 0.8333, 0.0694], ["N", 0.0, 0.0, 0.0694], ["N", 0.1667, 0.3333, 0.0694], ["N", 0.3333, 0.6667, 0.0694], ["N", 0.3333, 0.1667, 0.0694], ["N", 0.5, 0.5, 0.0694], ["N", 0.6667, 0.8333, 0.0694], ["N", 0.5, 0.0, 0.0694], ["N", 0.6667, 0.3333, 0.0694], ["N", 0.8333, 0.6667, 0.0694], ["N", 0.8333, 0.1667, 0.0694], ["Ga", 0.0, 0.5, 0.1113], ["Ga", 0.1667, 0.8333, 0.1113], ["Ga", 0.0, 0.0, 0.1113], ["Ga", 0.1667, 0.3333, 0.1113], ["Ga", 0.3333, 0.6667, 0.1113], ["Ga", 0.3333, 0.1667, 0.1113], ["Ga", 0.5, 0.5, 0.1113], ["Ga", 0.6667, 0.8333, 0.1113], ["Ga", 0.5, 0.0, 0.1113], ["Ga", 0.6667, 0.3333, 0.1113], ["Ga", 0.8333, 0.6667, 0.1113], ["Ga", 0.8333, 0.1667, 0.1113], ["N", 0.1667, 0.6667, 0.125], ["N", 0.3333, 1.0, 0.125], ["N", 0.1667, 0.1667, 0.125], ["N", 0.3333, 0.5, 0.125], ["N", 0.5, 0.8333, 0.125], ["N", 0.5, 0.3333, 0.125], ["N", 0.6667, 0.6667, 0.125], ["N", 0.8333, 1.0, 0.125], ["N", 0.6667, 0.1667, 0.125], ["N", 0.8333, 0.5, 0.125], ["N", 0.0, 0.8333, 0.125], ["N", 1.0, 0.3333, 0.125], ["Ga", 0.1667, 0.6667, 0.167], ["Ga", 0.3333, 1.0, 0.167], ["Ga", 0.1667, 0.1667, 0.167], ["Ga", 0.3333, 0.5, 0.167], ["Ga", 0.5, 0.8333, 0.167], ["Ga", 0.5, 0.3333, 0.167], ["Ga", 0.6667, 0.6667, 0.167], ["Ga", 0.8333, 1.0, 0.167], ["Ga", 0.6667, 0.1667, 0.167], ["Ga", 0.8333, 0.5, 0.167], ["Ga", 0.0, 0.8333, 0.167], ["Ga", 1.0, 0.3333, 0.167], ["N", 0.0, 0.5, 0.1807], ["N", 0.1667, 0.8333, 0.1807], ["N", 0.0, 0.0, 0.1807], ["N", 0.1667, 0.3333, 0.1807], ["N", 0.3333, 0.6667, 0.1807], ["N", 0.3333, 0.1667, 0.1807], ["N", 0.5, 0.5, 0.1807], ["N", 0.6667, 0.8333, 0.1807], ["N", 0.5, 0.0, 0.1807], ["N", 0.6667, 0.3333, 0.1807], ["N", 0.8333, 0.6667, 0.1807], ["N", 0.8333, 0.1667, 0.1807], ["Ga", 0.0, 0.5, 0.2226], ["Ga", 0.1667, 0.8333, 0.2226], ["Ga", 0.0, 0.0, 0.2226], ["Ga", 0.1667, 0.3333, 0.2226], ["Ga", 0.3333, 0.6667, 0.2226], ["Ga", 0.3333, 0.1667, 0.2226], ["Ga", 0.5, 0.5, 0.2226], ["Ga", 0.6667, 0.8333, 0.2226], ["Ga", 0.5, 0.0, 0.2226], ["Ga", 0.6667, 0.3333, 0.2226], ["Ga", 0.8333, 0.6667, 0.2226], ["Ga", 0.8333, 0.1667, 0.2226], ["N", 0.1667, 0.6667, 0.2363], ["N", 0.3333, 1.0, 0.2363], ["N", 0.1667, 0.1667, 0.2363], ["N", 0.3333, 0.5, 0.2363], ["N", 0.5, 0.8333, 0.2363], ["N", 0.5, 0.3333, 0.2363], ["N", 0.6667, 0.6667, 0.2363], ["N", 0.8333, 1.0, 0.2363], ["N", 0.6667, 0.1667, 0.2363], ["N", 0.8333, 0.5, 0.2363], ["N", 0.0, 0.8333, 0.2363], ["N", 1.0, 0.3333, 0.2363], ["H", 0.3333, 1.0, 0.2582], ["H", 0.1667, 0.1667, 0.2582], ["H", 0.3333, 0.5, 0.2582], ["H", 0.5, 0.8333, 0.2582], ["H", 0.6667, 0.6667, 0.2582], ["H", 0.6667, 0.1667, 0.2582], ["H", 0.8333, 0.5, 0.2582], ["H", 0.0, 0.8333, 0.2582], ["H", 1.0, 0.3333, 0.2582], ["Nd", 0.6299, 0.7774, 0.7311], ["O", 0.591, 0.0703, 0.8923], ["O", 0.8123, 0.1521, 0.6424], ["Nd", 0.6342, 0.0279, 0.6746], ["O", 0.2336, 0.9808, 0.8458], ["O", 0.8627, 0.7957, 0.8755], ["O", 0.0068, 0.9321, 0.7064], ["O", 0.8228, 0.6363, 0.9586], ["O", 0.6438, 0.2697, 0.7763], ["O", 0.1783, 0.5568, 0.7933], ["Nd", 0.8531, 0.5971, 0.8634], ["Nd", 0.1948, 0.0625, 0.6782], ["O", 0.4062, 0.281, 0.7019], ["O", 0.9972, 0.3481, 0.7316], ["Nd", 0.3513, 0.3183, 0.8536], ["O", 0.1254, 0.2853, 0.8625], ["Al", 0.0786, 0.6473, 0.7993], ["Al", 0.1531, 0.4961, 0.722], ["O", 0.9883, 0.4693, 0.6402], ["O", 0.4899, 0.8258, 0.8343], ["O", 0.2753, 0.928, 0.713], ["O", 0.5923, 0.2638, 0.6385], ["Al", 0.3086, 0.6022, 0.7667], ["O", 0.6743, 0.4475, 0.8974], ["Nd", 0.4145, 0.6058, 0.6663], ["Nd", 0.1091, 0.9508, 0.8908], ["O", 0.2315, 0.6691, 0.7397], ["O", 0.2916, 0.9298, 0.912], ["O", 0.9248, 0.5698, 0.7773], ["Nd", 0.7901, 0.7658, 0.9258], ["O", 0.7725, 0.9809, 0.7037], ["O", 0.1754, 0.8207, 0.7882], ["Nd", 0.1646, 0.4975, 0.8449], ["O", 0.2893, 0.6764, 0.8842], ["O", 0.153, 0.2462, 0.6999], ["Nd", 0.5895, 0.9444, 0.794], ["O", 0.0442, 0.6204, 0.8362], ["O", 0.9361, 0.3534, 0.8969], ["Nd", 0.1735, 0.6849, 0.9277], ["O", 0.3251, 0.7086, 0.6393], ["Al", 0.3266, 0.9889, 0.948], ["O", 0.2318, 0.2846, 0.8097], ["Nd", 0.4056, 0.9247, 0.8649], ["O", 0.8569, 0.1177, 0.7737], ["Nd", 0.674, 0.7971, 0.8519], ["Nd", 0.9784, 0.1318, 0.821], ["Al", 0.4149, 0.6235, 0.8906], ["O", 0.3499, 0.118, 0.7934], ["O", 0.2878, 0.4716, 0.739], ["Nd", 0.8317, 0.4332, 0.9324], ["O", 0.451, 0.3643, 0.7591], ["O", 0.2784, 0.196, 0.8969], ["Al", 0.195, 0.9618, 0.8088], ["O", 0.4814, 0.4927, 0.9615], ["O", 0.8109, 0.7562, 0.7607], ["Nd", 0.6218, 0.411, 0.6738], ["O", 0.1803, 0.5282, 0.6861], ["O", 0.9626, 0.6334, 0.7038], ["O", 0.2127, 0.3632, 0.6394], ["O", 0.7653, 0.9027, 0.8078], ["O", 0.5822, 0.7618, 0.9007], ["Nd", 0.9728, 0.1114, 0.7329], ["Al", 0.5289, 0.2093, 0.807], ["Nd", 0.0729, 0.2439, 0.9131], ["O", 0.6252, 0.64, 0.6961], ["Nd", 0.4735, 0.3329, 0.928], ["O", 0.4257, 0.5496, 0.8578], ["O", 0.5674, 0.1038, 0.8276], ["O", 0.9725, 0.0046, 0.9196], ["O", 0.9858, 0.6764, 0.9049], ["O", 0.4851, 0.7116, 0.7714], ["Al", 0.8564, 0.8213, 0.7965], ["O", 0.8264, 0.177, 0.9565], ["Al", 0.3336, 0.5013, 0.9508], ["O", 0.9333, 0.3172, 0.8224], ["Al", 0.3629, 0.838, 0.725], ["O", 0.0238, 0.5185, 0.9602], ["O", 0.4645, 0.8038, 0.7003], ["Nd", 0.4781, 0.158, 0.7358], ["O", 0.1803, 0.843, 0.9625], ["Nd", 0.7706, 0.2151, 0.8629], ["O", 0.8514, 0.6579, 0.6433], ["O", 0.4874, 0.9566, 0.7495], ["Al", 0.3014, 0.3193, 0.7262], ["Nd", 0.677, 0.5094, 0.783], ["O", 0.0329, 0.954, 0.8016], ["O", 0.7769, 0.6717, 0.8194], ["Nd", 0.0955, 0.6704, 0.6644], ["Nd", 0.0276, 0.3033, 0.6649], ["O", 0.6448, 0.8286, 0.6438], ["O", 0.0102, 0.0221, 0.6447], ["O", 0.5542, 0.3641, 0.8222], ["O", 0.1824, 0.3421, 0.9597], ["Nd", 0.8272, 0.8205, 0.6697], ["O", 0.6952, 0.8446, 0.9601], ["O", 0.3343, 0.4774, 0.9138], ["O", 0.5164, 0.4939, 0.6417], ["O", 0.6348, 0.3183, 0.959], ["Nd", 0.8847, 0.3351, 0.7747], ["Nd", 0.6489, 0.9927, 0.9331], ["O", 0.1873, 0.8932, 0.6425], ["O", 0.4762, 0.9859, 0.9608], ["O", 0.8177, 0.0462, 0.8582], ["O", 0.3327, 0.1426, 0.9595], ["Nd", 0.0345, 0.7781, 0.7388], ["Al", 0.3055, 0.2473, 0.7808], ["O", 0.3329, 0.6528, 0.9603], ["O", 0.1992, 0.1739, 0.7505], ["O", 0.6228, 0.2048, 0.6993]]}, "definitions": "The barrier for holes is the channel's valence edge less the insulator's, and that for electrons is the insulator's conduction edge less the channel's. By our own rule, the glass's valence edge passes over one filled level for every 20 anions, which in oxides usually puts it 0.2 to 0.7 eV under the highest, and with nitrogen can put it further. Its conduction edge passes over up to as many empty levels that are spread over fewer than ten atoms.", "run_times": ["r²SCAN and HSE06 on the channel's crystal in our DFT code (4 atoms): 11 s on 16 vCPUs (Intel Xeon).", "melt, quench and vibrations of the glass with PET-MAD, 6 runs (100 atoms): 1,075 to 3,062 s each on 4 vCPUs (AMD EPYC, Intel Xeon).", "r²SCAN relaxation of the glass in our DFT code, 6 runs (100 atoms): 158 to 390 s each on 16 vCPUs (AMD EPYC, Intel Xeon).", "levels of the glass in our DFT code, once with HSE06 and twice with dielectric-dependent PBE0, 6 runs (100 atoms): 225 to 413 s each on 16 vCPUs (AMD EPYC, Intel Xeon).", "melt and quench of the insulator on the channel with PET-MAD, 10 runs (277 atoms): 815 to 1,832 s each on 16 vCPUs (AMD EPYC, Intel Xeon).", "r²SCAN relaxation of the stack in our DFT code, 10 runs (367 atoms): 494 to 1,113 s each on 16 vCPUs (Intel Xeon)."]}